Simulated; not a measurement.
{"film": "W", "face": "W(110)", "precursor": "WBr5", "co_reactants": ["H2"], "about": "A calculated cycle of thermal atomic layer deposition (ALD), in growth on one face of the film itself, so it says nothing of nucleation on another material. Its values are calculated, and use a measurement only where they say so. The precursor and the process may never have been tried, and volatility wasn't calculated. * marks an adsorbed species, (g) a gas and (s) a solid. Formulas show which atoms are joined, and no multiple bonds.", "caveat": "In rev-vdW-DF2's tests of this slab with Cl, CO and an adatom, a finer k-mesh than the energies' moved an energy of adsorption by up to 0.04 eV (2.1%), a wider cell (where the site was the same) by 0.010 eV (0.5%), and more held layers by 0.02 eV (0.8%), where the percentages are of those energies' mean size.", "series": ["Thermal ALD on W(110) with H2, in which the metal's precursor changes", "Thermal ALD on W(110) from WBr5, in which the co-reactant changes", "Thermal ALD from WBr5 and H2, in which the film or its face changes"], "conditions": "WBr5 at 10 Pa for 2 s, then H2 at 100 Pa for 10 s, each followed by 5 s in vacuum.", "method": {"slab": "The slab was cut from the crystal at rev-vdW-DF2's lattice (a = 3.172 Å), and is 6.7 Å thick, with its lowest 50% of atoms held.", "dft": "Plane-wave PAW DFT in our DFT code. Each adsorbed fragment and each step was calculated alone on a slab about 11 to 14 Å wide. Learned potentials proposed poses and paths, and rev-vdW-DF2 gave the structures and the adsorbates' harmonic vibrations. r²SCAN+rVV10, optB88-vdW and RPBE are single points on those. optB88-vdW is close kin to rev-vdW-DF2, so their agreement shows little. RPBE has no dispersion, and can leave a molecule unbound on those structures, which acts as a false barrier to its landing, so its kinetics means little for bulky precursors.", "network": "The steps were listed by rule: the loss of each ligand, the scissions of small fragments, chosen transfers of H and of ligands, and the ways to volatile products. A step outside that list may be faster. A metal complex or silane that any of our cycles doses is taken only in the pose in which it lands, even where a step makes it on the face. Some have a form that is lower by 0.2 to about 2 eV, so such a step can be far too slow.", "rates": "Harmonic transition-state theory, on the adsorbates' own modes less a saddle's lowest, with those under 50 cm⁻¹ raised to that, and ideal gases with their full entropy. There's no tunnelling, and equivalent paths count once. Diffusion and a molecule's landing in its adsorbed state are assumed to have no barrier. An atom joins or leaves a solid, with no barrier, as a bare adatom. On a flat face a lone one usually lies well above the solid, so the last ligand may leave more easily at a real step or island. A metal atom can also do so with one of the face's O, as at a kink, and in a further run with one halogen. Either can give etching, which may or may not be real. Where DFT's layers of a compound film's own elements, or of Al or Zn, gather into islands, atoms also pass straight between those and the solids, which can speed etching as well as growth, though a step's values are a lone adatom's. Other atoms first have to leave theirs.", "simulation": "Our own mean-field rate equations, with 15 sites a nm² and nothing fitted to measurements, ran from the clean face for up to 100 cycles. Residues can go on building up for thousands, so even a growth that isn't marked as still changing may later fall, or stop. By-products never return, one with a metal, Si or B but no C or H leaves no faster than its vapour pressure in that functional allows (where it isn't also a reactant, and the calculated solids and 100 Pa of O2 can make it up; RPBE's is often many powers of ten above the others', and can give false etching), and the face keeps its structure. In a cycle, residues stay on top and block the face, and a solid that their chemical potentials favour is only noted. The precursor was also run by itself, on the steps that all its cycles on this face share, and once more with its metal's carbides, nitrides, oxides and phosphides free to grow and one atomic layer of the film within reach. Any carbon of its own can also become graphite, with no barrier, in a third such run, and in no other. In those three its own O, and its N except on a nitride, are crowded as its other fragments are. No other solid has a surface of its own, so the model can miss the growth of an oxide that ends a real window. The cycles ended sooner only where they repeated exactly, or were very slow to integrate. Any others are marked as still changing if their deposit varied by over 5% plus 0.005 atoms a nm² in the last 30, unless they swing. A swing's mean can depend on the time steps. Bare foreign adatoms that are under 1e-20 a site name no solid, unless the face also holds islands of them, or bare carbon chains. A gas whose solids weren't calculated is assumed to have another halide's vapour pressure: WBr3 takes WCl3's and WBr4 takes WCl4's. In rev-vdW-DF2 at 300 °C, 37 pairs of one metal's like chlorides, bromides and iodides, of which at least one was under 100 Pa, differed by a mean 0.8 powers of ten (6% of the free energy of vaporisation), and Mo's and Rh's fluorides by up to 4.", "crowding": "A fragment's binding weakens as in DFT's layers of it, or of one with the same two or more atoms other than H, and steeply beyond the densest, which a small cell can make too sharp for a large ligand. Any other, and NH3, is raised by the layer's spreading pressure times its van der Waals footprint, and if it's volatile by at most its binding. Any attraction in DFT's layers is left out, unless single atoms gather into islands. A gas with a calculated vapour pressure counts as volatile above 1e-4 Pa, a sharp switch that can itself start or stop the growth. Only this cycle's own layers lend their curves, so another cycle on this face may crowd the same fragment differently. A molecule that may lie on top of the layer takes almost no room, so one that evaporates slowly can pile up past a layer. A metal complex's saddle is raised as its reactants are, and any other by the mean of its two sides. There are no hydrogen bonds between unlike species, so NH3 and H2O are hindered too much. In 5678 of our rev-vdW-DF2 calculations of a fragment or a saddle in a layer of another, made after this rule was chosen, the mean rise was 0.52 eV, and 0.80 eV by this rule, whose mean error was 0.50 eV (77% of the rises' mean size). 40% of those layers were of O, CO, Cl or F, and 75% on pure metals. A full layer can jam, since a step's products need their whole size in it, which can give a false lack of growth. Growth can be very sensitive to those sizes: making one residue 7% smaller cut one cycle's a hundredfold, and giving fragments that differ only in H their own sizes, in place of one, moved some onsets by over 200 K, in several functionals alike. The model also assumes that H crowds only H, that bare metal atoms crowd only each other, that a co-reactant's own O, N, halogen, Si, B, Al or Zn species crowd only each other (but for O beside a halide or oxide precursor), and that all the rest crowd each other. In DFT's layers those groups do crowd each other. The assumption stands in for a real layer's defects and for reactions on top of it, so the groups' amounts can add up to more than a real face holds. One further run has a single group."}, "checks_against_measurements": ["This model missed our pass mark against published processes (70% of each outcome right, and temperatures within 50 K, better than guessing their median and 75% in order). So did an earlier version, whose cases guided its changes. It ran at its own doses, on flat faces, and is fitted to no case, but wasn't built blind to any. Growth counted, self-limited or not, at any temperature that the paper tried, unless one foreign solid stayed favoured. The figures are rev-vdW-DF2's. Its new cases are too few for a pass. Of 6 processes that grew the metal, it grew it in 3, but all of those are just old cases with one more dose. In 6 that grew an oxide or a nitride, it grew no metal, but nothing else either. For 7 precursors, its temperatures of decomposition were a mean 219 K from the published ones (42% of the absolute temperature; +162 K with its sign), or 120 K (23%; +40 K) if their carbon can become graphite, against 85 K for guessing their median. Many of the published ones are only upper bounds, and one is disputed. On the old cases, which are no test of the changes, it grew the metal in 19 of the 24 that did (RPBE in 4, and rev-vdW-DF2 in 2 if every adsorbate crowds every other), and wrongly in 3 of the 11 that didn't. It was off by 78 K (16%; +58 K) in 18 lowest reported temperatures of growth, against 47 K for guessing, and by 267 K (50%; +255 K) in 8 of decomposition, or 126 K (24%; +37 K) with graphite, against 86 K. Temperatures outside 50 to 650 °C count as those ends, and without graphite 9 of the 15 precursors didn't decompose below 650 °C. Most of the processes that grew the metal burn the ligands of Ru, Rh or Ir, and none confirms the model's growth from a chloride, or of a silicide or an aluminide.", "The model also missed our pass mark on published processes for Co, Cu, Ni, Pt, W and four nitrides, with no silicide or aluminide among them. They were listed beforehand, but the model was then changed after runs on closely related cycles, and a few weren't calculated. In rev-vdW-DF2 it grew the metal in 13 of 15 that did (7 if every adsorbate crowds every other, and 4 in RPBE), though two of those were only a Cu precursor's own decomposition. The count stayed at 13 until more of nitrogen's steps were added, which made it 14, but that came after these results had been seen, so the gain is no test. It grew the metal in just 2 of 12 more that had been set aside as poorer tests. It grew a conducting nitride in 2 of 10 that did, and only from 450 °C. Of 28 that gave an oxide, another nitride or nothing, it wrongly grew the conductor in 11 (4 with that crowding), and nothing in 14. With O₂ or O₃ as the only co-reactant, all 12 processes of Co, Cu, Ni and W really gave oxides, but it gave the metal in 7. It was off by a mean 122 K (23% of the absolute temperature; +89 K with its sign) in 11 lowest reported temperatures of growth, most of all on the nitrides, against 79 K for guessing their median. In 11 temperatures of decomposition, many only bounds and none on Cu or Ni, it was off by 264 K (51%; +264 K), or 135 K (26%; +84 K) with graphite, against 66 K. Those figures count as 650 °C the 2 that didn't grow below that, and the 7 that didn't decompose (1 with graphite).", "Against the tabulated enthalpies of 26 whole reactions of 12 precursors (halides, carbonyls and RuO₄), for each molecule of precursor, the mean absolute error was 1.57 eV (47% of the mean size) in rev-vdW-DF2, 1.59 (47%) in r²SCAN+rVV10, 1.94 (57%) in optB88-vdW and 1.76 (52%) in RPBE. Every one was too far uphill in every method, so the methods' spread doesn't show this error. VASP repeated three of them in all but RPBE, and was a further 0.05 to 0.36 eV uphill (2% to 13% of the error). In rev-vdW-DF2, 93 differences between them of over 0.3 eV (5.1 on average) were 15% off, and 95% had the right sign. So rev-vdW-DF2 missed our pass mark (0.5 eV and 15%). For 3 that burn two precursors' ligands, the mean absolute error was 5.53 eV (8.9% of the mean size) in rev-vdW-DF2, 4.46 (7.1%) in r²SCAN+rVV10, 5.67 (9.1%) in optB88-vdW and 4.88 (7.8%) in RPBE. So rev-vdW-DF2 missed our pass mark (the same).", "Against 15 barriers of small molecules on Ru, Rh, Ir and NiAl, derived from measurements (three are those of functionals that match molecular beams, one of them RPBE), the mean absolute error was 0.41 eV (46% of the mean size) in rev-vdW-DF2, 0.50 (55%) in r²SCAN+rVV10, 0.35 (39%) in optB88-vdW and 0.16 (18%) in RPBE. On average rev-vdW-DF2 put the 7 from the gas 0.56 eV (77%) too low, the 5 splittings on the surface 0.29 eV (31%) too low and the 3 recombinations 0.28 eV (22%) too high. In rev-vdW-DF2, 29 differences between them of over 0.2 eV (0.87 on average) were 58% off, and 86% had the right sign. So rev-vdW-DF2 missed our pass mark (0.2 eV and 25%, with differences under 50% off and 85% right in sign). RPBE met it. Trends between faces are barely tested. No measured case had a halogen, a precursor or a large ligand, or was on Mo or a silicide.", "Against 9 binding energies of H, O and small molecules on Ru, Rh and Ir, derived from measurements, the mean absolute error was 0.33 eV (29% of the mean size) in rev-vdW-DF2, 0.49 (43%) in r²SCAN+rVV10, 0.33 (29%) in optB88-vdW and 0.29 (25%) in RPBE. In rev-vdW-DF2, all of them were too strong. RPBE's error is mostly that of NH₃ and two alkanes, which it binds too weakly or not at all. In rev-vdW-DF2, 7 differences between them of over 0.2 eV (0.61 on average) were 25% off, and 100% had the right sign. So rev-vdW-DF2 missed our pass mark (0.2 eV and 25%, with differences under 50% off and 85% right in sign). Trends between faces are barely tested. No measured case had a halogen, a precursor or a large ligand, or was on Mo or a compound."], "this_network": {"fragments": 11, "steps": {"with a saddle": 7, "with an estimated top": 1, "dropped, since a fragment of theirs falls apart by itself": 3, "left out for want of a value": 1}, "layers": 2, "left_out": ["H2* + Br* → HBr* + H*"]}, "how_steps_are_given": "Each functional's list is the reaction energy and the barrier (electronic, in eV), and log10 of the rate constant per second at 200, 300 and 400 °C. All are for the bare face, and count from reactants that lie apart, so crowding changes them. A rate is the constant times each reactant's coverage, and a landing's is for one site at its dose's pressure. The bonds and the prefactor are rev-vdW-DF2's, and the prefactor goes with the electronic barrier at 300 °C. The lists of fastest steps rank only scissions, chosen transfers and desorption, and not additions or most other reverse steps, which may be faster.", "cycle": {"simulation": "rev-vdW-DF2's at 400 °C", "outcome": "self-limited growth", "its last cycle's balance for each W atom, to two figures, without traces but with side reactions, which an endless supply of gas can make huge": "12000 WBr5(g) + 5.3 H2(g) → W(s) + 12000 WBr4(g) + 5800 Br2(g) + 10 HBr(g) + 1.5 Br(g)", "doubt": "For its gases to leave at 400 °C, the model's crowding has to weaken their binding: WBr4's by at least 3.2 eV, Br2's by at least 3.0 eV and Br's by at least 1.8 eV. On a real face they may stay, or react in another way.", "route": "One closed route along that cycle's net flows, for one unit of W. Others run beside it, so its net reaction needn't be the balance.", "net": {"reaction": "WBr5(g) + 5/2 H2(g) → W(s) + 5 HBr(g)", "electronic energy, and free energy at 200, 300 and 400 °C with each gas at 1 bar, in eV": {"rev-vdW-DF2": [0.91, -0.2, -0.42, -0.63], "r²SCAN+rVV10": [0.99, -0.12, -0.34, -0.55], "optB88-vdW": [1.3, 0.18, -0.04, -0.25], "RPBE": [0.76, -0.36, -0.58, -0.79]}, "agreement": "The functionals agree on the sign at 300 °C, where they differ by up to 0.54 eV, or 157% of its mean size.", "by_other_methods": {"about": "Enthalpy at 298 K, partly from measurement. The gases and the solid's free atoms are in each method, in Gaussians, with rev-vdW-DF2's vibrations. The atoms condense by their elements' measured enthalpies of sublimation (CRC Handbook, 2000), and a compound forms from its elements in rev-vdW-DF2. It has no spin–orbit coupling, whose lowering of a heavy atom would put deposition further downhill. No rate or simulation uses it. Against the tabulated enthalpies of 12 reductions of gaseous halides and oxides by H₂, the mean absolute error was 0.46 eV (20% of the mean size) in ωB97M-V, 0.55 (23%) in ωB97M(2) and 0.35 (15%) in CCSD(T). So ωB97M-V missed our pass mark (0.5 eV and 15%). On the 26 reactions by which the slabs' methods were checked, the mean absolute error was 0.72 eV (21% of the mean size) in ωB97M-V, 0.85 (25%) in ωB97M(2) and 0.32 (9.4%) in CCSD(T). On the 3 that burn ligands, the mean absolute error was 1.68 eV (2.7% of the mean size) in ωB97M-V, 1.68 (2.7%) in ωB97M(2) and 0.32 (2.1%) in CCSD(T) (on the 1 that gave a value). No scored case had Rh or Ir.", "enthalpy_at_25_°C_eV": {"CCSD(T)": 0.2, "ωB97M-V": -0.21, "ωB97M(2)": 0.66}}}, "doses": [{"dose": "WBr5", "sum": "WBr5(g) → W(s) + 5 Br*", "steps": [{"step": "WBr5(g) → WBr5*", "rev-vdW-DF2": [-6.15, 0.0, 3.5, 3.5, 3.4], "r²SCAN+rVV10": [-6.75, 0.0, 3.5, 3.5, 3.4], "optB88-vdW": [-5.93, 0.0, 3.5, 3.5, 3.4], "RPBE": [-3.9, 0.0, 3.5, 3.5, 3.4]}, {"step": "WBr5* → WBr4* + Br*", "note": "In DFT further bonds parted beyond its top.", "rev-vdW-DF2": [-1.13, 0.02, 12.1, 12.1, 12.1], "r²SCAN+rVV10": [-1.24, 0.02, 12.1, 12.1, 12.1], "optB88-vdW": [-1.11, 0.03, 12.0, 12.0, 12.1], "RPBE": [-1.01, 0.05, 11.8, 11.9, 12.0], "bonds_at_the_saddle": "W–Br 2.79 Å", "log10_prefactor": 12.3}, {"step": "WBr4* → WBr2* + 2 Br*", "note": "No minimum was found for WBr3*, whose pieces stand for it.", "rev-vdW-DF2": [-1.42, 0.15, 10.9, 11.2, 11.4], "r²SCAN+rVV10": [-1.48, 0.18, 10.6, 10.9, 11.2], "optB88-vdW": [-1.41, 0.14, 11.0, 11.2, 11.4], "RPBE": [-1.63, 0.13, 11.1, 11.3, 11.5], "bonds_at_the_saddle": "W–Br 3.33 Å", "log10_prefactor": 12.5}, {"step": "WBr2* → WBr* + Br*", "rev-vdW-DF2": [0.02, 0.46, 7.9, 8.7, 9.3], "r²SCAN+rVV10": [-0.11, 0.44, 8.1, 8.9, 9.5], "optB88-vdW": [0.03, 0.49, 7.5, 8.4, 9.1], "RPBE": [-0.17, 0.55, 7.0, 8.0, 8.7], "bonds_at_the_saddle": "W–Br 2.93 Å", "log10_prefactor": 12.8}, {"step": "WBr* → W* + Br*", "rev-vdW-DF2": [-0.19, 0.23, 10.0, 10.4, 10.7], "r²SCAN+rVV10": [-0.2, 0.29, 9.4, 9.9, 10.3], "optB88-vdW": [-0.12, 0.26, 9.7, 10.2, 10.5], "RPBE": [0.14, 0.54, 6.8, 7.7, 8.4], "bonds_at_the_saddle": "W–Br 2.94 Å", "log10_prefactor": 12.5}, {"step": "W* → W(s)", "reaction_energy_eV": {"rev-vdW-DF2": -1.3, "r²SCAN+rVV10": -1.36, "optB88-vdW": -1.22, "RPBE": -1.2}}]}, {"dose": "H2", "sum": "5/2 H2(g) + 5 Br* → 5 HBr(g)", "steps": [{"step": "H2(g) → H2*", "times": "5/2", "rev-vdW-DF2": [-0.43, 0.0, 5.8, 5.7, 5.7], "r²SCAN+rVV10": [-0.58, 0.0, 5.8, 5.7, 5.7], "optB88-vdW": [-0.37, 0.0, 5.8, 5.7, 5.7], "RPBE": [-0.25, 0.0, 5.8, 5.7, 5.7]}, {"step": "H2* → 2 H*", "times": "5/2", "rev-vdW-DF2": [-1.03, 0.04, 13.0, 13.1, 13.0], "r²SCAN+rVV10": [-1.21, 0.02, 13.0, 13.1, 13.1], "optB88-vdW": [-1.0, 0.06, 12.9, 12.9, 12.9], "RPBE": [-1.01, 0.05, 13.0, 13.0, 13.0], "bonds_at_the_saddle": "H–H 1.05 Å", "log10_prefactor": 13.4}, {"step": "Br* + H* → HBr*", "times": "5", "rev-vdW-DF2": [2.5, 2.52, -13.0, -8.4, -5.1], "r²SCAN+rVV10": [2.79, 2.8, -16.0, -10.8, -7.1], "optB88-vdW": [2.44, 2.51, -12.9, -8.2, -5.0], "RPBE": [2.34, 2.49, -12.7, -8.1, -4.8], "bonds_at_the_saddle": "Br–H 1.53 Å", "log10_prefactor": 13.8}, {"step": "HBr* → HBr(g)", "times": "5", "rev-vdW-DF2": [0.45, 0.45, 10.1, 10.8, 11.3], "r²SCAN+rVV10": [0.53, 0.53, 9.3, 10.1, 10.7], "optB88-vdW": [0.45, 0.45, 10.0, 10.7, 11.2], "RPBE": [0.0, 0.0, 13.0, 13.1, 13.1], "log10_prefactor": 14.7}]}]}, "competing_reactions": {"fastest_steps_of_each_reactant_and_ligand": {"WBr5*": [{"step": "WBr5* → WBr2* + 3 Br*, with no saddle by assumption", "note": "Many starts of WBr5* fell apart as they relaxed on the learned potential PET-MAD, so the simulation lets it split and rejoin with no saddle, beside any path that has one. DFT didn't test that.", "reaction_energy_eV": {"rev-vdW-DF2": -2.55, "r²SCAN+rVV10": -2.72, "optB88-vdW": -2.51, "RPBE": -2.64}}, {"step": "WBr5* → WBr4* + Br*", "values": "as above"}, {"step": "WBr5* → WBr5(g)", "rev-vdW-DF2": [6.15, 6.15, -46.5, -35.2, -27.4], "r²SCAN+rVV10": [6.75, 6.75, -52.9, -40.5, -31.9], "optB88-vdW": [5.93, 5.93, -44.2, -33.3, -25.8], "RPBE": [3.9, 3.9, -22.5, -15.5, -10.6], "log10_prefactor": 18.8}], "H2*": [{"step": "H2* → 2 H*", "values": "as above"}, {"step": "H2* → H2(g)", "rev-vdW-DF2": [0.43, 0.43, 10.3, 11.0, 11.5], "r²SCAN+rVV10": [0.58, 0.58, 8.8, 9.7, 10.4], "optB88-vdW": [0.37, 0.37, 11.0, 11.5, 11.9], "RPBE": [0.25, 0.25, 12.2, 12.6, 12.8], "log10_prefactor": 14.8}]}, "the_precursor_alone": {"about": "One dose and purge of the precursor on the clean face at 400 °C, in rev-vdW-DF2's simulation.", "gases_given_off_less_taken_up_per_nm2": {"WBr5(g)": -1800, "WBr4(g)": 1800, "Br2(g)": 890, "Br(g)": 0.23}, "left_on_each_nm2": {"Br*": 8.7}, "doubt": "For its gases to leave at 400 °C, the model's crowding has to weaken their binding: WBr4's by at least 3.2 eV, Br2's by at least 3.0 eV and Br's by at least 1.8 eV. On a real face they may stay, or react in another way.", "one_of_its_routes": "WBr5(g) → WBr4(g) + 1/2 Br2(g)", "steps": [{"step": "WBr5(g) → WBr5*", "values": "as above"}, {"step": "WBr5* → WBr4* + Br*", "values": "as above"}, {"step": "WBr4* → WBr4(g)", "rev-vdW-DF2": [5.88, 5.88, -43.3, -32.6, -25.1], "r²SCAN+rVV10": [6.17, 6.17, -46.4, -35.1, -27.2], "optB88-vdW": [5.68, 5.68, -41.2, -30.8, -23.6], "RPBE": [3.65, 3.65, -19.6, -13.0, -8.4], "log10_prefactor": 19.1}, {"step": "2 Br* → Br2(g)", "times": "1/2", "note": "No minimum was found for Br2*, whose pieces stand for it.", "rev-vdW-DF2": [5.32, 5.32, -40.1, -30.3, -23.5], "r²SCAN+rVV10": [5.9, 5.9, -46.3, -35.5, -27.9], "optB88-vdW": [5.25, 5.25, -39.3, -29.7, -23.0], "RPBE": [4.37, 4.37, -29.9, -22.0, -16.4], "log10_prefactor": 16.4}]}, "by_thermodynamics": {"about": "Each reactant's most favourable overall reaction by itself or with the film, whatever its rate, among the calculated solids and this network's gases, by rev-vdW-DF2's free energy at 300 °C.", "WBr5": "none", "H2": "none"}, "decomposition_in_the_gas": {"method": "Single points in Gaussian bases in our DFT code, on PBE0-D3(BJ) structures, for the single steps that a search with the learned potential OrbMol-v2 found likeliest. Saddles have transition-state theory's rates, and bonds that break without one a ceiling, from rejoining at every collision. The rates are for 10 Pa of the vapour in 100 Pa of N2, and are forward ones alone, so less is lost where the products rejoin. Surfaces, chains and routes of several steps aren't counted, and can be far faster. Against 5 measured rates of silanes' and aluminium alkyls' eliminations at high pressure, the rates were off by a mean factor of 18.1 in ωB97M-V, 19.8 in PBE0-D3(BJ) and 86.0 in r²SCAN-D4. As free-energy barriers, in ωB97M-V, 8 differences between them of over 0.2 eV (0.68 on average) were 29% off, and 100% had the right sign. So ωB97M-V missed our pass mark (tenfold, with differences under 50% off and 85% right in sign). No transition metal's rate was checked, nor the slowing at low pressure. These rates aren't in the simulation.", "WBr5": {"fastest_at_400_°C": "WBr5 → WBr4 + Br", "log10 of a ceiling on the calculated channels' forward rate per second at 200, 300 and 400 °C": {"ωB97M-V": [-2.6, 0.2, 1.9], "PBE0-D3(BJ)": [-5.3, -1.8, 0.4], "r²SCAN-D4": [-6.3, -2.6, -0.2], "ωB97M(2)": [-5.9, -2.2, 0.1], "CCSD(T)": [-4.8, -1.4, 0.7]}}, "H2": {"fastest_at_400_°C": "H2 → 2 H", "log10 of a ceiling on the calculated channels' forward rate per second at 200, 300 and 400 °C": {"ωB97M-V": [-39.8, -31.6, -25.8], "PBE0-D3(BJ)": [-38.0, -30.1, -24.5], "r²SCAN-D4": [-39.4, -31.3, -25.6], "ωB97M(2)": [-39.8, -31.6, -25.8], "CCSD(T)": [-40.2, -31.9, -26.1]}}}}, "simulated_growth": {"about": "Simulated every 25 °C. Growth is the metal's atoms a nm² in the last cycle, and counts from 0.15. It's unlimited, as in chemical vapour deposition, if it's over 30 or if a dose of the precursor by itself still deposits over a quarter as much after 200 to 1,900 s of it, on the shared steps, which lack any traps or routes that this cycle's add. That deposit may then still be changing, by tenfold or more. What one reactant deposits otherwise is named at about that share, and etching is a net loss of the metal. Such rates assume an endless supply of gas. Self-limited growth needn't be saturated, since the cycle may clear the residues that stop a reactant by itself. A window is where growth is self-limited, the metal's share of the deposit is within 9 at.% of the film's, the precursor doesn't go on depositing with its residues, and no foreign solid is named. One is named only if it's favoured at the end of every dose (in unlimited growth, of the precursor's), among the elements and the incomplete set of compounds, nearly all binary, that were calculated. The face also has to hold over one atom a nm² of each of its foreign elements, even if only in whole ligands, so a solid may be favoured within a window too. Of several, the one that gains most for each of its atoms is named, though another may be more stable. All four functionals put every checked deposition from a halide, a carbonyl or RuO4 too far uphill, by about half of its enthalpy's mean size, so a lack of growth, or etching, may be false even where they agree.", "doubt": "Its outcome depends on steps whose tops weren't found. WBr4 (which is assumed to be as volatile as WCl4) leaves as fast as its vapour pressure in the model allows at 150 °C in rev-vdW-DF2; 200 °C in optB88-vdW. That rate is an upper bound, and the pressure can be several powers of ten off, so any etching, onset or end of growth there is unsure. Growth counts as self-limited at 525 °C in rev-vdW-DF2; 575 to 600 °C in r²SCAN+rVV10, though it's unlimited at a lower temperature. Only thresholds tell the two apart, so it may still rise in step with the dose. Up to 400 °C the film is etched as WBr4 (which is assumed to be as volatile as WCl4) in only some functionals (375 to 400 °C in RPBE), so that may be their error. Whether rev-vdW-DF2 has a window rests on which adsorbates are assumed to crowd each other.", "rev-vdW-DF2": {"outcomes": {"50 to 375 °C": "no growth of W", "400 to 425 °C": "self-limited growth", "450 to 500 °C": "unlimited growth", "525 °C": "self-limited growth", "550 to 650 °C": "etching"}, "°C": [100, 150, 200, 250, 300, 350, 400], "W in a cycle": [0, 0, 0, 0, 0, 0, 0.15], "W from the precursor alone": [0, 0, 0, 0, 0, 0, 0], "at_375_°C_where_the_cycles_give_no_growth": {"left_on_each_nm2": {"Br*": 7.4}, "most_limiting_step": "WBr* → W* + Br*, in the dose and purge of WBr5. Its barrier on the bare face is 0.23 eV. Made ten times faster both ways, it raises the growth a few cycles later from 0.052 to 0.17, the most of 6 tried that pile up no residue. Over the last 20 of 200 more cycles the mean growth is 0.17 with that haste, and 0.052 without. It makes a bare adatom, which real growth may not need."}}, "r²SCAN+rVV10": {"outcomes": {"50 to 425 °C": "no growth of W", "450 to 525 °C": "self-limited growth", "550 °C": "unlimited growth", "575 to 600 °C": "self-limited growth", "625 to 650 °C": "etching"}, "°C": [100, 150, 200, 250, 300, 350, 400], "W in a cycle": [0, 0, 0, 0, 0, 0, 0], "W from the precursor alone": [0, 0, 0, 0, 0, 0, 0], "at_400_°C_where_the_cycles_give_no_growth": {"left_on_each_nm2": {"Br*": 8.6}, "most_limiting_step": "Br* + H* → HBr*, in the dose and purge of H2. Its barrier on the bare face is 2.80 eV. Made ten times faster both ways, it raises the growth a few cycles later from -0.0002 to 0.11, the most of 8 tried that pile up no residue. Over the last 20 of 200 more cycles the mean growth is 0.11 with that haste, and -0.0002 without."}}, "optB88-vdW": {"outcomes": {"50 to 475 °C": "no growth of W", "500 to 650 °C": "etching"}, "°C": [100, 150, 200, 250, 300, 350, 400], "W in a cycle": [0, 0, 0, 0, 0, -0.0087, 0.052], "W from the precursor alone": [0, 0, 0, 0, 0, 0, -0.069], "at_400_°C_where_the_cycles_give_no_growth": {"left_on_each_nm2": {"Br*": 7.0}, "most_limiting_step": "WBr* → W* + Br*, in the dose and purge of WBr5. Its barrier on the bare face is 0.26 eV. Made ten times faster both ways, it raises the growth a few cycles later from 0.052 to 0.15, the most of 7 tried that pile up no residue. Over the last 20 of 200 more cycles the mean growth is 0.15 with that haste, and 0.052 without. It makes a bare adatom, which real growth may not need."}}, "RPBE": {"outcomes": {"50 to 350 °C": "no growth of W", "375 to 650 °C": "etching"}, "°C": [100, 150, 200, 250, 300, 350, 400], "W in a cycle": [0, 0, 0, -0.0058, -0.018, -0.078, -1.4], "W from the precursor alone": [0, 0, 0, 0, -0.015, -0.1, -1.5], "at_350_°C_where_the_cycles_give_no_growth": {"left_on_each_nm2": {"Br*": 6.7}}}, "rev-vdW-DF2, if every adsorbate crowds every other": {"50 to 425 °C": "no growth of W", "450 to 500 °C": "unlimited growth", "525 °C": "no growth of W", "550 to 650 °C": "etching"}, "rev-vdW-DF2, if a metal atom can join or leave the film with one halogen, as at a kink": {"50 to 350 °C": "no growth of W", "375 to 425 °C": "self-limited growth", "450 °C": "no growth of W", "475 to 650 °C": "etching"}}, "one_simulated_cycle": {"about": "Cycle 3 of rev-vdW-DF2's simulation at 400 °C, on each nm². Only the largest amounts are given.", "doses": [{"dose": "WBr5", "gases_given_off_less_taken_up": {"WBr5(g)": -1800, "WBr4(g)": 1800, "Br2(g)": 890, "Br(g)": 0.23}, "left_after_its_purge": {"Br*": 8.7}}, {"dose": "H2", "gases_given_off_less_taken_up": {"HBr(g)": 1.6, "H2(g)": -0.81, "Br2(g)": 0.02}, "left_after_its_purge": {"Br*": 7.0}}]}, "simulated_window_up_to_400_°C": {"rev-vdW-DF2": "400 °C", "r²SCAN+rVV10": "none", "optB88-vdW": "none", "RPBE": "none", "agreement": "The functionals disagree on whether there is one.", "rev-vdW-DF2, if every adsorbate crowds every other": "none", "rev-vdW-DF2, if the steps whose tops weren't found have no barrier": "100 to 150 and 350 to 400 °C", "rev-vdW-DF2, if a metal atom can join or leave the film with one halogen, as at a kink": "375 to 400 °C"}}